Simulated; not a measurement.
{"formula": "Sc6SnSb5", "space_group": "C2/m", "property": "plasma frequency and Fermi velocity", "method": {"name": "r²SCAN+rVV10", "program": "The DFT code and BoltzTraP2 26.3.1", "known_error": "In our tests on 28 metals, its plasma frequencies missed the measured ones by 13% in the median and were mostly too high, most of all in the magnets Fe and FeSn, at 1.7 and 2.6 times the measured."}, "notes": ["BoltzTraP2 interpolated the bands from 205 irreducible k-points. The sums over the Fermi surface are at 300 K, without spin–orbit coupling. The plasma frequency is Drude's, unscreened. All electrons are taken to have one mean free path λ, which isn't calculated. Correlations that make electrons heavier are left out."], "values": {"plasma_frequency_eV": 2.95, "rms_fermi_velocity_1e5_m_per_s": 6.19, "resistivity_times_mean_free_path_1e-16_ohm_m2": 36.7, "lowest_plasma_frequency_eV": 2.92, "highest_plasma_frequency_eV": 2.98, "resistivity_times_mean_free_path_along_best_axis_1e-16_ohm_m2": 36.0, "resistivity_times_mean_free_path_along_worst_axis_1e-16_ohm_m2": 37.6}, "structure": {"cell": {"a": 7.172, "b": 12.438, "c": 7.183, "beta": 109.45}, "sites": [["Sc", "4i", 0.25, 0, 0.75], ["Sc", "8j", 0.25, 0.3333, 0.7502], ["Sn", "2a", 0, 0, 0], ["Sb", "2d", 0, 0.5, 0.5], ["Sb", "4g", 0, 0.3334, 0], ["Sb", "4h", 0, 0.1668, 0.5]], "relaxed_in": "r²SCAN+rVV10", "starting_structure": "a calculated one from the Alexandria database"}, "ground_state": {"method": "r²SCAN+rVV10", "program": "dft", "energy_above_hull_meV_per_atom": 47, "magnetic_order": "none"}, "notes_on_the_results": {"notes": ["The plasma frequency is 2.98 eV at 13° from [101], 2.94 along b and 2.92 at 13° from [10−1], with a root mean square of 2.95. On their own k-mesh, these sums have 0.22 states per eV and atom at the Fermi level.", "The resistivity times λ is 36.0 × 10⁻¹⁶ Ω m² at 3° from [101], 36.7 along b and 37.6 at 3° from [10−1], with a harmonic mean of 36.7."]}, "run_times": {"this_property": ["r²SCAN+rVV10 single point with band energies, 3 runs (12 atoms, 180 k-points): from 13 s (bands at 88 k-points) to 28 s (bands at 320 k-points) on 16 vCPUs (AMD EPYC), summing to 58 s.", "BoltzTraP2, band interpolation and Boltzmann transport, 2 runs (12 atoms, 5 bands): 4 s (88 irreducible k-points) and 4 s (205 irreducible k-points) on 4 vCPUs (AMD EPYC).", "Together these used 16 vCPU-minutes."]}}